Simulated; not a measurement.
{"reaction": "TaO(OiPr)3 → TaO(OH)(OiPr)2 + propene", "what": "Loss of an alkene from OiPr in triisopropoxooxotantalum, in the gas", "ligands": {"OiPr": "isopropoxo", "OH": "hydroxo"}, "about": "Each species is calculated as one uncharged molecule in vacuum, in its lowest form found, whatever its form in a real solid, liquid or vapour. Molecules are chosen to fill series, and some have never been made.", "series": ["Loss of an alkene from OiPr in MO(OiPr)3, in the gas", "Loss of an alkene from OiPr in Ta(OiPr)3Z (Z doubly bound), in the gas"], "method": {"program": "The DFT code, in Gaussian basis sets, with all electrons and scalar relativity (X2C).", "structures": "Shapes, conformers and spins were searched with the learned potential OrbMol-v2. The lowest few of each spin were then relaxed in PBE0-D3(BJ), which also gave the harmonic vibrations. That used x2c-TZVPPall on C and H, and the energies' basis on other atoms.", "energies": "Single points on those structures, each with a search for lower electronic states, in x2c-TZVPPall (quadruple zeta from K on) with added diffuse functions, and with no counterpoise correction. Open shells are unrestricted, and so is a singlet where that lowers it. Each species has the spin that is lowest in ωB97M-V, which is the main method. ωB97M(2) is a double hybrid.", "CCSD(T)": "On restricted Hartree–Fock orbitals, in x2c-TZVPPall, plus MP2's change on going to x2c-QZVPPall with added diffuse functions. Hf to Hg instead have cc-pwCVTZ-PP and cc-pwCVQZ-PP, with core potentials. The valence is correlated, with any shells just under it, and the rest is frozen. It isn't extrapolated to a complete basis.", "thermal_terms": "An ideal gas at 1 bar, of rigid rotors with PBE0-D3(BJ)'s unscaled harmonic vibrations. The entropy of modes under about 100 cm⁻¹ is damped by Grimme's formula. Only one conformer counts, so entropies and free energies of floppy molecules are rough. All the methods share these terms, and the spin–orbit shift.", "charges_and_bond_orders": "Intrinsic charges and spin populations come from the DFT code's own form of intrinsic atomic orbitals, and bond orders are Wiberg–Mayer indices in similar orbitals.", "spin_orbit_coupling": "Its shift is that of self-consistent two-component PBE0, in a triple-zeta basis with spin–orbit core potentials on heavy atoms. A light degenerate radical has its first-order lowering instead, and a free F, Cl or Br atom has its hydride's shift plus that lowering (an atom's from the DFT code's built-in PBE atom)."}, "check_against_measurements": "This kind of step is unchecked, as the check had no such case. On 16 measured enthalpies of reductive elimination (of H2, CH4, SiH4 or a halogen, mostly from groups 13 and 14), ωB97M-V is off by a mean of 11 kJ/mol (3.7%), and passes the marks that were set beforehand.", "check_of_the_search": "Of 139 random reactions that were searched again, with 2.5 times the effort and other random starts, 0 of 263 species and 2 of 32 saddles came out over 4 kJ/mol lower. The largest fall in a barrier was 41 kJ/mol (13%). The reaction enthalpies moved by a mean of 0.1 kJ/mol (0.04%). That leaves out 1 whose repeat hadn't ended.", "products_less_reactants": {"enthalpy_at_298_K_kJ_per_mol": {"ωB97M-V": 71.8, "PBE0-D3(BJ)": 80.4, "r²SCAN-D4": 75.7, "ωB97M(2)": 76.4, "CCSD(T)": 71.7}, "agreement": "The 5 values agree on its sign. They span 9 kJ/mol, or 12% of ωB97M-V's.", "its_parts_kJ_per_mol": {"ωB97M-V electronic energy": 83.4, "spin–orbit shift": 0.1, "PBE0-D3(BJ) zero-point energy": -13.9, "heating to 298 K": 2.2}, "PBE0-D3(BJ)_entropy_at_298_K_J_per_mol_K": 193, "ωB97M-V_Gibbs_energy_at_1_bar_kJ_per_mol": {"298 K": 14, "500 K": -28, "700 K": -70}, "D3(BJ)_dispersion's_part_of_PBE0's_value_kJ_per_mol": 14.9}, "barrier": {"path": "One step, in the reactant's spin, in which a hydrogen moves from the alkyl group's second carbon to the ligand's donor atom, whose bond to that group breaks. No other mechanism was searched, and one may be faster.", "search": "It's the lowest found in 48 tries with the learned potential OrbMol-v2, refined in PBE0-D3(BJ). It was followed downhill to both sides in PBE0-D3(BJ) too.", "check_against_measurements": "This kind of step is unchecked, as the check had no such case. A check on 9 measured activation energies (of β-hydride elimination from alkyls of B, Al and Ga, and of the decay of SiH4, Si2H6 and GeH4) missed its marks, as only 5 gave a saddle in PBE0. With ωB97M-V added for such saddles, 9 of the same cases give one, and ωB97M-V is off by a mean of 10 kJ/mol (6.3%), and most on Si2H6, whose saddle lies under its products. Its changes between like molecules are 83% off, and too few are clear for a verdict.", "from_the_separate_reactants_to_the_saddle_without_tunnelling": {"enthalpy_at_298_K_kJ_per_mol": {"ωB97M-V": 240.9, "PBE0-D3(BJ)": 234.2, "r²SCAN-D4": 217.1, "ωB97M(2)": 241.7, "CCSD(T)": 247.3}, "agreement": "The 5 values agree on its sign. They span 30 kJ/mol, or 13% of ωB97M-V's.", "its_parts_kJ_per_mol": {"ωB97M-V electronic energy": 261.6, "spin–orbit shift": -0.2, "PBE0-D3(BJ) zero-point energy": -21.4, "heating to 298 K": 0.9}, "PBE0-D3(BJ)_entropy_at_298_K_J_per_mol_K": 26, "ωB97M-V_Gibbs_energy_at_1_bar_kJ_per_mol": {"298 K": 233, "500 K": 227, "700 K": 222}, "D3(BJ)_dispersion's_part_of_PBE0's_value_kJ_per_mol": 0.7}, "saddle_in_PBE0-D3(BJ)": {"imaginary_wavenumber_cm⁻¹": 1262, "breaking": [{"bond": "C–H", "length_Å": 1.226, "order": 0.54}, {"bond": "O–C", "length_Å": 2.274, "order": 0.2}], "forming": [{"bond": "O–H", "length_Å": 1.497, "order": 0.21}], "moving_hydrogen's_intrinsic_charge_e": 0.33, "centre's_intrinsic_charge_e": 1.72, "atoms_Å": "Ta 0.000 0.000 0.000; O -0.675 -1.119 -1.167; C -2.479 -2.672 0.769; C -2.775 -1.658 1.773; C -2.366 -1.707 3.116; O -1.067 -0.185 1.481; H -3.437 -3.044 0.384; H -1.897 -3.501 1.168; H -1.962 -2.220 -0.097; H -3.400 -0.829 1.460; H -1.486 -0.970 2.685; H -1.941 -2.635 3.479; H -2.911 -1.106 3.835; C 3.088 -1.212 -1.499; C 2.764 -1.430 -0.034; C 2.282 -2.842 0.239; O 1.795 -0.497 0.391; H 3.884 -1.886 -1.825; H 3.414 -0.185 -1.669; H 2.202 -1.404 -2.109; H 3.663 -1.238 0.564; H 2.048 -2.966 1.298; H 1.381 -3.045 -0.346; H 3.045 -3.572 -0.035; C -1.938 2.292 -2.109; C -0.450 2.453 -1.868; C 0.374 1.959 -3.041; O -0.075 1.773 -0.690; H -2.174 1.239 -2.280; H -2.504 2.643 -1.245; H -2.253 2.864 -2.985; H -0.228 3.514 -1.697; H 1.439 2.073 -2.834; H 0.136 2.519 -3.947; H 0.164 0.901 -3.224"}}, "rates": {"method": "Transition-state theory for this one path, with no tunnelling or recrossing. It's capped where the step or its reverse would outrun the collisions of hard spheres 5 Å across. It's the forward rate alone, in the high-pressure limit, so a small molecule at a reactor's pressure can be far slower, and a surface far faster. The rates aren't checked against measurements, and an error of 10 kJ/mol changes one 8-fold at 300 °C. The methods share their entropies, whose error can be tenfold too, and isn't in the spread.", "200 °C": {"log10_of_the_rate_per_s": {"ωB97M-V": -12.2, "PBE0-D3(BJ)": -11.5, "r²SCAN-D4": -9.6, "ωB97M(2)": -12.3, "CCSD(T)": -12.9}, "spread_across_methods_in_powers_of_ten": 3.3, "in_ωB97M-V": {"set_by": "the saddle", "ΔH_kJ_per_mol": 242, "log10_of_the_prefactor_of_exp(−ΔH/RT)_per_s": 14.5}}, "300 °C": {"log10_of_the_rate_per_s": {"ωB97M-V": -7.5, "PBE0-D3(BJ)": -6.9, "r²SCAN-D4": -5.3, "ωB97M(2)": -7.5, "CCSD(T)": -8.1}, "spread_across_methods_in_powers_of_ten": 2.8, "in_ωB97M-V": {"set_by": "the saddle", "ΔH_kJ_per_mol": 242, "log10_of_the_prefactor_of_exp(−ΔH/RT)_per_s": 14.6}}, "400 °C": {"log10_of_the_rate_per_s": {"ωB97M-V": -4.1, "PBE0-D3(BJ)": -3.6, "r²SCAN-D4": -2.3, "ωB97M(2)": -4.2, "CCSD(T)": -4.6}, "spread_across_methods_in_powers_of_ten": 2.3, "in_ωB97M-V": {"set_by": "the saddle", "ΔH_kJ_per_mol": 242, "log10_of_the_prefactor_of_exp(−ΔH/RT)_per_s": 14.7}}}, "species": [{"species": "TaO(OiPr)3", "name": "triisopropoxooxotantalum", "formula": "C9H21O4Ta", "spin": "singlet", "starts_relaxed": {"by the learned potential": 52, "by DFT, until clearly higher": 2}, "in_PBE0-D3(BJ)": {"bonds_to_the_centre": [{"ligand": "O", "count": 1, "distances_Å": {"Ta–O": 1.727}, "bond_order": 1.86, "relaxed_force_constant_N_per_m": 815, "ligand's_intrinsic_charge_e": -0.7}, {"ligand": "OiPr", "count": 3, "distances_Å": {"Ta–O": 1.889}, "bond_order": 0.95, "relaxed_force_constant_N_per_m": 407, "ligand's_intrinsic_charge_e": -0.35}], "angles_degrees": {"O–Ta–O": [109, 110]}, "centre's_charge_e": {"intrinsic": 1.74, "Bader": 2.84}, "dipole_moment_D": 0.64, "highest_filled_level_eV": -7.97, "orbital_gap_eV": 7.73, "zero_point_energy_kJ_per_mol": 782.4, "entropy_at_298_K_J_per_mol_K": 595, "strongest_harmonic_infrared_bands_[cm⁻¹,km/mol]": [[557, 201], [1021, 500], [1164, 873], [3129, 137], [3133, 133]], "atoms_Å": "Ta 0.000 0.000 0.000; O -0.462 -1.296 -1.044; C -3.251 -0.862 1.407; C -1.970 -0.947 2.210; C -1.468 -2.371 2.344; O -0.972 -0.138 1.614; H -4.048 -1.429 1.891; H -3.094 -1.274 0.407; H -3.575 0.176 1.312; H -2.141 -0.529 3.208; H -0.539 -2.398 2.914; H -1.286 -2.797 1.354; H -2.205 -2.992 2.856; C 3.202 -0.857 -1.501; C 2.967 -0.926 -0.006; C 2.754 -2.345 0.479; O 1.853 -0.124 0.345; H 4.096 -1.419 -1.776; H 3.333 0.178 -1.821; H 2.349 -1.285 -2.034; H 3.827 -0.491 0.515; H 2.572 -2.360 1.555; H 1.894 -2.789 -0.029; H 3.632 -2.959 0.270; C -2.353 1.635 -2.243; C -0.926 2.116 -2.078; C -0.038 1.690 -3.229; O -0.393 1.637 -0.856; H -2.375 0.545 -2.313; H -2.963 1.944 -1.392; H -2.796 2.048 -3.151; H -0.919 3.209 -2.002; H 0.985 2.034 -3.072; H -0.401 2.107 -4.171; H -0.034 0.600 -3.315"}}, {"species": "TaO(OH)(OiPr)2", "name": "hydroxodiisopropoxooxotantalum", "formula": "C6H15O4Ta", "spin": "singlet", "starts_relaxed": {"by the learned potential": 56, "by DFT, until clearly higher": 3}, "in_PBE0-D3(BJ)": {"bonds_to_the_centre": [{"ligand": "O", "count": 1, "distances_Å": {"Ta–O": 1.723}, "bond_order": 1.88, "relaxed_force_constant_N_per_m": 829, "ligand's_intrinsic_charge_e": -0.69}, {"ligand": "OH", "count": 1, "distances_Å": {"Ta–O": 1.911}, "bond_order": 0.93, "relaxed_force_constant_N_per_m": 385, "ligand's_intrinsic_charge_e": -0.4}, {"ligand": "OiPr", "count": 2, "distances_Å": {"Ta–O": 1.884}, "bond_order": 0.96, "relaxed_force_constant_N_per_m": 417, "ligand's_intrinsic_charge_e": -0.34}], "angles_degrees": {"O–Ta–O": [109, 110]}, "centre's_charge_e": {"intrinsic": 1.77, "Bader": 2.85}, "dipole_moment_D": 1.02, "highest_filled_level_eV": -8.12, "orbital_gap_eV": 7.76, "zero_point_energy_kJ_per_mol": 559.1, "entropy_at_298_K_J_per_mol_K": 524, "strongest_harmonic_infrared_bands_[cm⁻¹,km/mol]": [[544, 123], [979, 113], [1021, 255], [1162, 440], [3954, 178]], "atoms_Å": "Ta 0.000 0.000 0.000; O 0.178 1.043 -1.360; O 0.689 0.859 1.562; H 1.073 1.732 1.623; C 0.779 -2.490 -2.551; C 1.679 -2.242 -1.358; C 2.900 -1.422 -1.716; O 0.945 -1.595 -0.331; H 0.452 -1.538 -2.977; H 1.311 -3.047 -3.324; H -0.101 -3.064 -2.256; H 1.997 -3.203 -0.939; H 2.595 -0.454 -2.121; H 3.522 -1.254 -0.836; H 3.500 -1.936 -2.468; C -3.079 -0.777 -1.785; C -3.083 -0.167 -0.399; C -3.394 1.314 -0.420; O -1.829 -0.389 0.226; H -2.832 -1.839 -1.738; H -2.343 -0.272 -2.415; H -4.060 -0.673 -2.253; H -3.823 -0.684 0.222; H -2.655 1.843 -1.027; H -4.382 1.492 -0.848; H -3.378 1.725 0.590"}}, {"species": "propene", "name": "propene", "formula": "C3H6", "smiles": "C=CC", "spin": "singlet"}], "run_times": ["search over shapes, conformers and spins, with the learned potential OrbMol-v2, 3 runs (9 to 35 atoms): 18 to 684 s each on 4 vCPUs (AMD EPYC).", "PBE0-D3(BJ) relaxations and vibrations, in the DFT code, 2 runs (26 to 35 atoms): 546 to 750 s each on 16 vCPUs (AMD EPYC).", "single points in four functionals, with PBE0's charges and bond orders, in the DFT code, 3 runs (26 to 35 atoms): 192 to 277 s each on 16 vCPUs (AMD EPYC).", "PBE0-D3(BJ) relaxations and vibrations, in the DFT code (9 atoms): 12 s on 4 vCPUs (AMD EPYC).", "single points in four functionals, with PBE0's charges and bond orders, in the DFT code (9 atoms): 27 s on 4 vCPUs (AMD EPYC).", "PBE0 single points without and with spin–orbit coupling, in the DFT code, 2 runs (35 atoms): 36 to 38 s each on 16 vCPUs (AMD EPYC).", "CCSD(T) in a triple-zeta basis, and MP2 in a quadruple-zeta one, in the DFT code, 3 runs (26 to 35 atoms): 51 to 92 s each on one H200.", "PBE0 single points without and with spin–orbit coupling, in the DFT code (26 atoms): 27 s on 8 vCPUs (AMD EPYC).", "PBE0 single points without and with spin–orbit coupling, in the DFT code (9 atoms): 4 s on 4 vCPUs (AMD EPYC).", "CCSD(T) in a triple-zeta basis, and MP2 in a quadruple-zeta one, in the DFT code (9 atoms): 7 s on 8 vCPUs (AMD EPYC).", "search for the saddle point, with the learned potential OrbMol-v2 (35 atoms): 976 s on 4 vCPUs (AMD EPYC).", "PBE0-D3(BJ) saddle search and vibrations, in the DFT code (35 atoms): 1,715 s on 16 vCPUs (AMD EPYC)."]}